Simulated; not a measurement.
{"formula": "NbCoNiRh", "space_group": "Pmmm", "property": "Bader charges", "method": {"name": "r²SCAN, with Bader's analysis of the density", "program": "our DFT code", "known_error": "In our tests on over 100 crystals, our DFT code's and VASP's mean charges of an element differed by 0.01 e in the median, and by about 0.3 e at most, in perchlorates, where our DFT code's match a calculation with all the electrons."}, "notes": ["A Bader charge is not an oxidation state: in a salt it's usually smaller, and in an alloy it also counts how the atoms share the space.", "Our own script averages the atoms' charges, and gives any maximum of the density on a bond between two like atoms of a non-metal or metalloid to those atoms.", "Electrons between the atoms, as in an electride, count as an atom's unless the density has a maximum there.", "The remaining notes are on the crystal's structure and ground state.", "r²SCAN puts the magnetic metals Cr, Fe and Co too low in energy beside many of their compounds, so one that has been made can seem unstable, most of all where that element is among its competing phases.", "r²SCAN can give a metal moments that are too large, or that the real one lacks, and can choose the wrong order."], "values": {"mean_charges_e": {"Nb": 1.33, "Co": -0.2, "Ni": -0.34, "Rh": -0.79}, "mean_basin_volumes_Å3": {"Nb": 12.1, "Co": 11.7, "Ni": 11.9, "Rh": 15.8}}, "structure": {"cell": {"a": 3.669, "b": 3.73, "c": 3.77}, "sites": [["Nb", "1a", 0, 0, 0], ["Co", "1f", 0.5, 0.5, 0], ["Ni", "1g", 0, 0.5, 0.5], ["Rh", "1d", 0.5, 0, 0.5]], "relaxed_in": "r²SCAN", "starting_structure": "a calculated one from the Alexandria database"}, "ground_state": {"method": "r²SCAN", "program": "our DFT code", "energy_above_hull_meV_per_atom": 19, "magnetic_order": "ferromagnetic"}, "run_times": {"this_property": ["Our DFT code, r²SCAN single point with Bader charges (4 atoms, 4,056 k-points, spin-polarised): 50 s on 16 vCPUs (AMD EPYC)."]}}